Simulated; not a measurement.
{"molecule": "COBr", "what": "The cross section and rate for the ionisation of bromooxocarbon by electrons, with its polarisability, in the gas", "formula": "CBrO", "about": "Each species is calculated as one molecule in vacuum, in its lowest form found. Molecules are chosen to fill series, and some have never been made.", "series": ["The ions of MOBr, in the gas", "The ions of C(O)X, in the gas", "The ions of COBrₙ, in the gas"], "method": {"structure": "The lowest form found of the neutral, a doublet, from starts that the learned potential OrbMol-v2 proposed. It was relaxed in ωB97X-D3(BJ), in PySCF.", "cross_section": "The binary-encounter-Bethe (BEB) model of Kim and Rudd (Phys. Rev. A 50, 3954), a formula with no fitted constant, on the binding and kinetic energies of Hartree–Fock orbitals from PySCF 2.15.1. Those are in def2-TZVP. The level with the largest share (95%) of the orbital that ωB97X-D3(BJ)'s ion lacks is moved to ωB97M-V's vertical ionisation energy, as is any that lies above that, and the others keep Hartree–Fock's energies, which are often too deep. The rates depend strongly on those levels, so they're rougher than the peak. It's the total over all the ions that a collision gives, but leaves out excitation followed by autoionisation. Orbitals of like energies are listed together. Atoms beyond Ne have that basis uncontracted, and SBKJC core potentials, after Huo and Kim (Chem. Phys. Lett. 319, 576). Ionisation from those cores is left out.", "on_G₀W₀'s_levels": "The same sum, on ωB97X-D3(BJ)'s orbitals in that basis, with their binding energies from PySCF's G₀W₀ (density-fitted, by analytic continuation), and with no level moved. Each estimates a band of the photoelectron spectrum, without spin–orbit coupling, though beyond about 20 eV a real band often breaks up into satellites. Levels that DFT puts deeper than 40 eV only keep DFT's energies, and are marked so. A level's make-up is Löwdin's, in the free atoms' orbitals. Each spin has levels of its own, which only roughly stand for the ion's multiplets.", "dipole_and_polarisability": "ωB97M-V without its VV10 term, in PySCF, with all electrons in x2c-TZVPPall and diffuse functions. The polarisability is the electronic part alone, from the dipole in small static fields."}, "checks_against_measurements": ["On 13 measured peak cross sections of main-group molecules (etchants, CO2 and halides of Si, Ga, Ge and Sn), BEB on Hartree–Fock's levels is off by a mean of 1.54 Å² (20.6%), and it misses the limits that were set beforehand (20% in values, 50% in their differences, and 85% of those with the right sign). Its mean signed error is -9.8%, and its largest is 3.71 Å². Its differences between related molecules are 38% off, and 10 of the 11 that are clearly not zero have the right sign. On those 13, BEB on G₀W₀'s levels is off by 22.7%, and misses the limits too. On 7 more (alcohols, oxides of nitrogen and C2H2), which are too few to judge, the two are off by 12.5% and 20.6%, or 16.1% and 19.5% with a rough value for SiMe4.", "The rates, and the cross sections away from the peak, aren't checked.", "On 240 measured photoelectron bands up to 20 eV, of 50 small closed-shell molecules with no metal (matched in order), G₀W₀ is off by a mean of 0.24 eV (1.6%) and at most 1.0 eV, which passes the limit of 3% that was set beforehand. On 58 measured first bands of closed shells, many with heavy atoms, G₀W₀ is off by a mean of 0.15 eV (1.3%) and at most 0.5 eV, which passes the limit of 3% that was set beforehand. Radicals' aren't checked.", "On 16 measured polarisabilities (of hydrides, halides, three metallocenes and OsO4), ωB97M-V is off by a mean of 0.31 Å³ (3.6%), which passes the limit of 6% that was set beforehand, as do its trends. It had no case like this one, so this counts as unchecked."], "vertical_ionisation_energy_eV": {"ωB97M-V": 10.09, "PBE0-D3(BJ)": 10.3, "r²SCAN-D4": 10.36, "B2GP-PLYP-D3(BJ)": 10.1, "CCSD(T)": 9.96}, "Hartree–Fock_orbitals_[binding_eV,kinetic_eV,electrons]": [[11.3, 36.9, 1, "moved to the ionisation energy"], [11.8, 19.2, 2], [12.2, 19.6, 2], [15.8, 41.4, 1], [17.6, 50.5, 3], [18.4, 43.2, 1], [18.6, 50.1, 1], [21.8, 69.5, 1], [22.4, 67.1, 1], [27.7, 15.3, 1], [29.5, 14.9, 1], [41.5, 77.6, 2], [310.4, 436.3, 2], [562.4, 794.4, 2]], "BEB_cross_section_Å²": {"12 eV": 0.141, "15 eV": 0.961, "20 eV": 2.3, "30 eV": 4.35, "50 eV": 6.08, "70 eV": 6.47, "100 eV": 6.32, "200 eV": 5.05, "500 eV": 2.98, "1000 eV": 1.82}, "its_peak": {"eV": 75, "Å²": 6.48}, "BEB_rate_coefficient_for_Maxwellian_electrons_m³_per_s": {"kT = 2 eV": {"value": 1.3e-16, "with_the_methods'_highest_and_lowest_ionisation_energies": [1.3e-16, 1.4e-16]}, "kT = 3 eV": {"value": 1.2e-15, "with_the_methods'_highest_and_lowest_ionisation_energies": [1.2e-15, 1.2e-15]}, "kT = 5 eV": {"value": 8.2e-15, "with_the_methods'_highest_and_lowest_ionisation_energies": [8.1e-15, 8.3e-15]}, "kT = 10 eV": {"value": 4.4e-14, "with_the_methods'_highest_and_lowest_ionisation_energies": [4.3e-14, 4.4e-14]}}, "on_G₀W₀'s_levels": {"G₀W₀_levels_[binding_eV,kinetic_eV,electrons,make-up]": [[10.2, 39.0, 1, "50% Br 4p"], [11.3, 19.8, 2, "96% Br 4p"], [11.6, 20.2, 2, "96% Br 4p"], [15.0, 41.7, 1, "25% O 2p, 24% C 2s"], [16.3, 46.2, 1, "32% O 2p, 24% C 2p"], [16.8, 52.0, 3, "63% O 2p, 28% C 2p"], [17.2, 48.7, 1, "54% O 2p, 24% C 2p"], [19.7, 68.2, 2, "54% O 2p, 20% O 2s"], [24.5, 15.2, 1, "85% Br 4s"], [25.2, 15.2, 1, "86% Br 4s"], [35.7, 78.8, 2, "57% O 2s"], [284.0, 435.5, 2, "100% C 1s", "DFT's"], [525.9, 793.7, 2, "100% O 1s", "DFT's"]], "BEB_cross_section_Å²": {"12 eV": 0.231, "15 eV": 1.12, "20 eV": 2.64, "30 eV": 4.91, "50 eV": 6.73, "70 eV": 7.11, "100 eV": 6.91, "200 eV": 5.48, "500 eV": 3.23, "1000 eV": 1.96}, "its_peak": {"eV": 74, "Å²": 7.11}, "BEB_rate_coefficient_for_Maxwellian_electrons_m³_per_s": {"kT = 2 eV": 1.6e-16, "kT = 3 eV": 1.4e-15, "kT = 5 eV": 9.5e-15, "kT = 10 eV": 5e-14}, "agreement": "Its first level, at 10.21 eV, is 1% above ωB97M-V's vertical ionisation energy without its spin–orbit shift. Its peak is 10% above that on Hartree–Fock's levels, and its rate at kT = 3 eV is 18% above theirs."}, "in_ωB97M-V": {"dipole_moment_D": 0.39, "mean_polarisability_Å³": 5.97}, "atoms_in_ωB97X-D3(BJ)_Å": "C 0.000 0.000 0.000; O -0.331 0.653 0.872; Br 1.953 -0.446 -0.664", "run_times": ["ωB97X-D3(BJ) relaxations of a neutral species, with its vibrations, and its single points in four functionals and with spin–orbit coupling, and its ions at that structure, its Hartree–Fock orbitals and its dipole in small fields, in PySCF (3 atoms): 149 s on 4 vCPUs (AMD EPYC).", "ωB97X-D3(BJ) single points of a neutral and its cation, with the neutral's Hartree–Fock orbitals and G0W0 levels, in PySCF (3 atoms): 19 s on 4 vCPUs (AMD EPYC)."]}